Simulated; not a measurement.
{"formula": "Cu2HfTe2S", "space_group": "C2/m", "property": "orbital make-up of the electronic states", "method": {"name": "r²SCAN, with Löwdin's projections of the states", "program": "our DFT code", "known_error": "In our tests on 61 crystals, our DFT code and VASP agreed within 0.05 eV on a centre and 1 point on a share nine times in ten, but another choice of orbitals often changes a share by 10 to 60% of itself, and typically moves a centre by 0.1 eV, or by 0.3 for an early metal's d and 0.7 for a metal's p."}, "notes": ["Our DFT code projects the states on free atoms' orbitals, made orthogonal by Löwdin's method, and our own script averages over energy, so counts and shares are approximate.", "A shell's centre is the mean energy of the middle 80% of its filled states, over all its element's atoms, and its marks are the means around their 10% and 90% points. Its count includes its share of the bonds, so a formally empty shell has one too.", "Energies are from the valence-band top, and states are counted down to −12 eV, or −17 for Hf 5d, Te 5s, Te 5p and S 3p. A shell may have gaps between its marks, so its centre is a mean and needn't be a level. Weight in a distant band can pull a mark far out, and the centre too.", "The shares of the highest filled and the lowest empty state are means over any states that are degenerate with them. Those within 0.3 eV can differ, since a flatter band nearby can outweigh that state.", "The rest of the states lies in shells that aren't named, such as most elements' outer s, or in no orbital, as between the atoms. Most metals' empty p shells aren't projected on, so their neighbours' counts and shares take in part of that weight.", "These states are calculated without spin–orbit coupling, which would split Hf 5d and Te 5p.", "The remaining notes are on the crystal's structure and ground state.", "r²SCAN puts Cu's and Ag's filled d levels too high, so such a compound's gap is typically 0.6 to 1.1 eV too narrow, and can close."], "structure": {"cell": {"a": 19.547, "b": 3.986, "c": 7.227, "beta": 98.42}, "sites": [["Cu", "4i", 0.0415, 0, 0.1614], ["Cu", "4i", 0.2872, 0, 0.5772], ["Hf", "4i", 0.3608, 0, 0.9498], ["Te", "4i", 0.2505, 0, 0.2161], ["Te", "4i", 0.4209, 0, 0.625], ["S", "4i", 0.083, 0, 0.8789]], "relaxed_in": "r²SCAN", "starting_structure": "a calculated one from the Open Quantum Materials Database"}, "values": {"filled_shells": {"Cu 3d": {"electrons_per_atom": 9.8, "centre_eV": -3.02, "lower_mark_eV": -4.3, "upper_mark_eV": -1.7}, "Hf 5d": {"electrons_per_atom": 2.9, "centre_eV": null, "lower_mark_eV": null, "upper_mark_eV": -1.2}, "Te 5s": {"electrons_per_atom": 1.8, "centre_eV": -11.84, "lower_mark_eV": -12.6, "upper_mark_eV": -7.8}, "Te 5p": {"electrons_per_atom": 4.5, "centre_eV": -3.38, "lower_mark_eV": -5.8, "upper_mark_eV": -1.1}, "S 3p": {"electrons_per_atom": 4.7, "centre_eV": -4.5, "lower_mark_eV": -6.0, "upper_mark_eV": -1.9}}, "shares_within_0.3_eV_of_the_valence_band_top_percent": {"Te 5p": 55, "Cu 3d": 21, "Hf 5d": 15, "S 3p": 5, "the rest": 3}, "shares_within_0.3_eV_of_the_conduction_band_bottom_percent": {"Hf 5d": 67, "S 3p": 7, "Te 5p": 7, "Cu 3d": 4, "Te 5s": 2, "the rest": 13}, "shares_of_the_highest_filled_state_percent": {"Te 5p": 59, "Cu 3d": 20, "Hf 5d": 12, "S 3p": 7, "the rest": 2}, "shares_of_the_lowest_empty_state_percent": {"Hf 5d": 71, "S 3p": 9, "Cu 3d": 3, "Te 5s": 2, "Te 5p": 2, "the rest": 12}}, "ground_state": {"method": "r²SCAN", "program": "our DFT code", "energy_above_hull_meV_per_atom": 26, "magnetic_order": "none"}, "notes_on_the_results": {"notes": ["Part of Hf 5d lies far down, among the s bands, which pull its lower mark down to −9.6 eV, and can pull its centre too, which comes out at −3.75 eV, so neither is given as a value."]}, "run_times": {"this_property": ["Our DFT code, r²SCAN single point with density of states (12 atoms, 256 k-points, 1,568-point k-mesh for the density of states): 85 s on 16 vCPUs (AMD EPYC)."]}}